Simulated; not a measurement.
{"material": "amorphous SiO₂/largely crystalline HfO₂ with an oxide layer of Po", "family": "dipole layers between amorphous silica and largely crystalline hafnia", "design": {"dopant": "Po", "codopant": null, "share": 50}, "added_cations_1e14_per_cm2": {"Po": 7.26}, "method": "Learned potentials made this structure. NEP89 quenched the two films, and PET-MAD relaxed them, and then, with every mass set to 25 u, melted the middle of the stack at 5000 K, held it at 3200 K for 4.5 ps, cooled it to 1400 K in 9 ps and then to 100 K, and relaxed it. r²SCAN at 500 eV (PAW, Γ point, dipole correction) then relaxed it for up to 12 steps, towards 0.12 eV/Å. Atoms tagged 0 stayed where the potentials put them, and those tagged 2 moved as one body. The undoped stacks' and crystalline oxides' values were calculated beforehand in the DFT code, with the same PAW files. A threshold shift is the vacuum step of a blank, which is the same stack with a layer of HfO₂, less this stack's.", "check_against_measurements": "This method missed its check: for six elements, differences between mean shifts were 0.32 V off, where 0.25 was allowed and predicting no change gives 0.44. That supports a large change's direction, and not its size. The other quantities are unchecked. No measured shift was compared for Po.", "limits": "There is no silicon channel, gate metal or fixed charge, and the layer was put at the interface by hand. The potentials have no explicit long-range electrostatics. PET-MAD's energies favour large dipoles more than r²SCAN's do, so it probably exaggerates differences between layers. The slab's free faces can set its gap. The melt's height is fixed by an assumed volume for each oxide, which the added thickness mostly repeats.", "note": "This is one small glass. Its step scatters from glass to glass by 0.6 to 1.2 V, depending on the layer, so only the mean of many is a prediction. A state's shares are as the DFT code divides it among the atoms, and another division would give other shares.", "zero_of_the_shifts": "The blank only adds HfO₂ to HfO₂, which should shift nothing, yet its vacuum step lies 0.26 ± 0.05 V from that of the stack with no layer, for an unknown cause. So the zero of these shifts is unsure by about that much, and those from the blank were mostly more negative than the measured ones.", "threshold_shift_of_all_cells_V": {"mean": -0.785, "standard_error": 0.059, "cells": 126, "mean_from_the_stack_with_no_layer": -0.517}, "r2SCAN": {"vacuum_step_hafnia_less_silica_eV": -1.086, "slab_gap_eV": 2.715, "highest_filled_state_shares": {"O": 0.94, "Si": 0.0, "Hf": 0.06, "Po": 0.0}, "lowest_empty_state_shares": {"O": 0.48, "Si": 0.01, "Hf": 0.01, "Po": 0.5}, "threshold_shift_V": -0.004, "largest_force_left_eV_per_angstrom": 0.557, "dopants": {"Po": {"effective_coordination_number": 3.81, "oxygen_bond_angstrom": 2.098, "share_of_its_oxygens_on_Si": 0.42, "share_of_its_oxygens_on_Hf": 0.42}}, "Si_O_Si_bridges": 40, "oxygens_on_one_Si": 16, "O_O_bonds": 0}, "structure_from_the_learned_potentials": {"cell_angstrom": [10.5, 10.5, 30.0], "elements": "O O O Si O O Si Si O O O O O O Si O O Si Si O O O Si O O Si Si Si Si O O O Si Si O O O O O O O O O Si O Si O O O O O O Si Si Si O Si O Si O Si O O Si O Si Si O O O O O O O Hf Hf O O O Hf O O O Hf O Hf Hf O O O O Hf O Hf O O Hf O Hf O Hf O O Hf O Hf O O O O O O Hf O O O O Hf Hf Hf O O O O O Hf O Hf O O O Hf Hf Hf O O Hf O Hf O O O O O O O O Po Po O Po Po O Po O Po O O O Po O O O Po O O O O", "tags": "010101000100110001111001111100000010100001110011001100111000000011110011212111122111122221111111211112222122122221112211222111121211211221221121111111111111111111111111", "positions_angstrom": [[1.491, 1.993, 8.941], [2.047, 4.289, 10.153], [9.067, 2.102, 5.435], [4.772, 8.896, 12.076], [9.126, 8.83, 7.592], [0.976, 8.611, 12.076], [10.117, 4.784, 8.317], [3.852, 3.66, 6.604], [1.049, 8.034, 7.659], [4.686, 8.555, 10.478], [8.272, 7.332, 5.592], [5.706, 0.946, 8.162], [7.074, 2.226, 9.769], [0.15, 10.248, 9.094], [5.2, 6.271, 7.218], [8.322, 10.027, 5.397], [3.523, 3.583, 8.164], [0.408, 1.156, 9.879], [2.674, 5.55, 10.98], [1.734, 5.785, 12.249], [8.694, 8.776, 11.83], [2.605, 4.09, 5.692], [10.39, 8.672, 8.595], [0.864, 0.836, 11.4], [9.796, 6.547, 12.328], [9.338, 3.675, 10.922], [7.668, 10.009, 11.605], [0.3, 5.401, 12.874], [1.323, 4.971, 6.066], [8.034, 4.657, 5.789], [4.728, 7.453, 6.213], [4.507, 6.543, 8.666], [7.152, 0.854, 8.913], [3.943, 8.838, 6.508], [2.667, 6.97, 10.171], [4.949, 4.838, 6.514], [9.834, 4.808, 9.874], [9.481, 3.463, 7.613], [6.614, 1.457, 5.716], [8.233, 0.871, 7.694], [0.058, 4.29, 5.327], [7.45, 10.183, 9.982], [5.034, 9.848, 18.234], [3.8, 7.826, 9.35], [1.112, 4.947, 7.694], [1.286, 8.006, 6.047], [9.685, 2.235, 10.217], [5.438, 2.763, 12.628], [4.82, 10.1, 6.082], [6.773, 6.34, 7.48], [7.854, 3.946, 11.497], [10.188, 7.798, 9.937], [9.26, 3.594, 5.995], [5.319, 1.043, 6.572], [2.721, 2.988, 9.421], [5.247, 1.776, 18.348], [4.373, 0.683, 17.459], [9.29, 6.03, 7.677], [9.034, 8.709, 5.968], [0.013, 8.662, 5.319], [8.076, 6.075, 6.596], [2.578, 8.879, 5.658], [1.52, 6.485, 5.569], [8.101, 0.973, 6.071], [6.233, 9.61, 12.279], [5.038, 7.239, 14.599], [10.074, 7.965, 11.567], [3.868, 2.378, 10.403], [3.565, 8.89, 8.087], [4.25, 2.17, 6.176], [3.558, 9.89, 12.482], [3.822, 6.419, 15.262], [6.895, 5.381, 23.975], [2.733, 5.402, 18.676], [4.183, 5.618, 24.075], [4.405, 9.359, 20.369], [2.705, 8.702, 19.187], [0.641, 5.239, 14.43], [5.535, 5.167, 18.751], [4.299, 1.716, 24.114], [8.207, 0.267, 24.117], [8.159, 6.442, 18.986], [7.436, 4.18, 20.8], [9.276, 8.776, 20.156], [7.908, 8.034, 16.946], [6.964, 7.309, 23.289], [1.401, 3.574, 22.506], [5.261, 7.331, 24.508], [10.481, 3.499, 24.094], [2.793, 0.609, 17.547], [10.297, 10.038, 14.007], [1.242, 3.827, 18.903], [9.573, 7.518, 15.173], [1.659, 10.464, 19.062], [8.33, 1.32, 21.763], [10.462, 7.218, 20.773], [9.557, 9.089, 23.91], [3.264, 9.266, 22.027], [3.973, 5.318, 20.302], [1.288, 6.771, 16.847], [9.588, 1.569, 20.162], [8.023, 8.067, 24.681], [8.31, 6.192, 22.144], [9.173, 5.118, 23.669], [5.69, 1.965, 22.681], [6.212, 3.364, 19.214], [2.713, 2.125, 23.033], [4.893, 5.406, 22.26], [0.247, 10.206, 20.699], [2.329, 5.031, 23.512], [2.978, 0.008, 24.274], [8.482, 9.022, 22.2], [6.385, 3.887, 22.527], [2.857, 0.512, 20.46], [0.707, 1.787, 18.862], [2.45, 6.567, 21.034], [10.256, 6.778, 24.155], [4.172, 8.945, 23.744], [2.144, 5.286, 15.723], [6.94, 0.236, 18.727], [4.63, 3.666, 24.589], [5.491, 0.026, 24.235], [8.018, 3.306, 23.573], [2.262, 3.883, 20.692], [1.313, 3.842, 16.892], [9.18, 5.404, 20.426], [9.933, 3.574, 19.988], [9.384, 1.81, 23.451], [8.883, 2.354, 14.993], [0.205, 0.361, 24.062], [6.993, 3.169, 16.71], [9.755, 6.901, 17.04], [6.827, 0.126, 22.609], [1.532, 7.056, 19.187], [4.952, 3.518, 20.68], [2.876, 7.359, 23.97], [1.686, 0.229, 22.541], [4.92, 7.338, 20.031], [1.293, 6.836, 22.763], [5.798, 8.78, 22.341], [0.343, 1.879, 21.947], [0.012, 5.071, 22.106], [0.835, 8.805, 22.878], [5.974, 0.207, 20.616], [4.673, 7.567, 13.006], [8.956, 5.135, 16.455], [5.449, 8.606, 15.389], [6.309, 7.209, 18.359], [1.895, 9.478, 13.736], [0.003, 8.38, 18.495], [3.352, 2.991, 12.84], [9.134, 3.219, 16.801], [0.082, 5.556, 18.812], [6.637, 1.662, 15.297], [7.362, 0.379, 16.658], [7.674, 8.358, 14.942], [3.272, 3.835, 14.618], [8.932, 10.474, 19.065], [7.821, 2.114, 19.11], [10.228, 1.35, 13.16], [7.233, 8.749, 19.476], [10.3, 3.953, 12.247], [4.755, 1.05, 15.919], [5.907, 3.581, 10.766], [6.603, 6.601, 14.562], [1.888, 1.037, 13.792], [8.252, 0.782, 12.408], [4.011, 4.896, 11.686]]}, "structure_after_r2SCAN": {"cell_angstrom": [10.5, 10.5, 30.0], "elements": "O O O Si O O Si Si O O O O O O Si O O Si Si O O O Si O O Si Si Si Si O O O Si Si O O O O O O O O O Si O Si O O O O O O Si Si Si O Si O Si O Si O O Si O Si Si O O O O O O O Hf Hf O O O Hf O O O Hf O Hf Hf O O O O Hf O Hf O O Hf O Hf O Hf O O Hf O Hf O O O O O O Hf O O O O Hf Hf Hf O O O O O Hf O Hf O O O Hf Hf Hf O O Hf O Hf O O O O O O O O Po Po O Po Po O Po O Po O O O Po O O O Po O O O O", "tags": "010101000100110001111001111100000010100001110011001100111000000011110011212111122111122221111111211112222122122221112211222111121211211221221121111111111111111111111111", "positions_angstrom": [[1.491, 1.993, 8.941], [2.094, 4.29, 10.154], [9.067, 2.102, 5.435], [4.675, 8.94, 11.989], [9.126, 8.83, 7.592], [1.026, 8.609, 12.113], [10.117, 4.784, 8.317], [3.852, 3.66, 6.604], [1.049, 8.034, 7.659], [4.649, 8.567, 10.422], [8.272, 7.332, 5.592], [5.706, 0.946, 8.162], [7.051, 2.169, 9.826], [0.151, 10.243, 9.088], [5.2, 6.271, 7.218], [8.322, 10.027, 5.397], [3.523, 3.583, 8.164], [0.45, 1.129, 9.887], [2.828, 5.561, 10.891], [1.994, 5.652, 12.274], [8.738, 8.708, 11.833], [2.605, 4.09, 5.692], [10.39, 8.672, 8.595], [0.91, 0.768, 11.398], [10.001, 6.474, 12.233], [9.37, 3.672, 10.955], [7.645, 9.869, 11.544], [0.503, 5.356, 12.83], [1.323, 4.971, 6.066], [8.034, 4.657, 5.789], [4.728, 7.453, 6.213], [4.507, 6.543, 8.666], [7.152, 0.854, 8.913], [3.943, 8.838, 6.508], [2.591, 6.997, 10.109], [4.949, 4.838, 6.514], [9.828, 4.779, 9.872], [9.481, 3.463, 7.613], [6.614, 1.457, 5.716], [8.233, 0.871, 7.694], [0.058, 4.29, 5.327], [7.449, 10.124, 9.949], [4.827, 9.398, 17.767], [3.762, 7.814, 9.315], [1.112, 4.947, 7.694], [1.286, 8.006, 6.047], [9.713, 2.188, 10.299], [5.259, 2.602, 12.729], [4.82, 10.1, 6.082], [6.773, 6.34, 7.48], [7.908, 3.86, 11.58], [10.217, 7.799, 9.931], [9.26, 3.594, 5.995], [5.319, 1.043, 6.572], [2.733, 2.981, 9.422], [4.99, 1.33, 17.869], [4.159, 0.217, 16.97], [9.29, 6.03, 7.677], [9.034, 8.709, 5.968], [0.013, 8.662, 5.319], [8.076, 6.075, 6.596], [2.578, 8.879, 5.658], [1.52, 6.485, 5.569], [8.101, 0.973, 6.071], [6.227, 9.433, 12.246], [4.889, 7.128, 14.404], [10.154, 7.935, 11.558], [3.848, 2.348, 10.423], [3.565, 8.89, 8.087], [4.25, 2.17, 6.176], [3.589, 10.095, 12.331], [3.791, 6.202, 15.134], [6.654, 4.931, 23.501], [2.539, 4.858, 18.022], [3.942, 5.168, 23.601], [4.167, 8.929, 19.894], [2.478, 8.241, 18.734], [0.768, 5.202, 14.391], [5.299, 4.742, 18.273], [4.059, 1.265, 23.64], [7.966, -0.184, 23.643], [7.887, 5.958, 18.576], [7.206, 3.727, 20.322], [9.033, 8.341, 19.738], [7.759, 7.725, 16.604], [6.724, 6.858, 22.815], [1.16, 3.124, 22.032], [5.021, 6.881, 24.034], [10.24, 3.048, 23.62], [2.571, 0.049, 16.952], [10.472, 10.229, 14.041], [1.001, 3.334, 18.507], [9.495, 7.627, 14.735], [1.428, 9.989, 18.541], [8.111, 0.852, 21.292], [10.226, 6.785, 20.317], [9.317, 8.639, 23.436], [3.015, 8.857, 21.548], [3.784, 4.854, 19.816], [1.216, 6.585, 16.594], [9.357, 1.103, 19.694], [7.783, 7.616, 24.208], [8.07, 5.741, 21.67], [8.933, 4.668, 23.195], [5.45, 1.515, 22.208], [6.012, 2.913, 18.688], [2.473, 1.675, 22.559], [4.653, 4.955, 21.786], [0.051, 9.77, 20.221], [2.088, 4.581, 23.038], [2.737, -0.443, 23.8], [8.242, 8.572, 21.726], [6.144, 3.437, 22.053], [2.689, 0.065, 19.862], [0.499, 1.334, 18.374], [2.226, 6.079, 20.529], [10.016, 6.328, 23.681], [3.932, 8.495, 23.27], [2.244, 5.029, 15.788], [6.723, -0.224, 18.301], [4.39, 3.216, 24.115], [5.25, -0.424, 23.761], [7.778, 2.855, 23.099], [2.06, 3.466, 20.211], [0.824, 3.44, 16.441], [8.932, 4.95, 19.968], [9.695, 3.108, 19.506], [9.144, 1.36, 22.977], [8.845, 2.206, 14.726], [-0.035, -0.09, 23.588], [6.741, 2.964, 16.459], [9.673, 6.732, 16.424], [6.586, -0.325, 22.135], [1.27, 6.632, 18.755], [4.725, 3.075, 20.162], [2.636, 6.908, 23.496], [1.446, -0.221, 22.067], [4.68, 6.882, 19.534], [1.052, 6.386, 22.289], [5.557, 8.329, 21.867], [0.11, 1.44, 21.464], [-0.224, 4.616, 21.622], [0.594, 8.355, 22.404], [5.74, -0.227, 20.148], [4.28, 7.693, 12.957], [8.783, 5.012, 15.846], [5.316, 8.427, 15.282], [6.106, 6.757, 17.945], [1.976, 9.65, 13.606], [-0.209, 8.006, 18.072], [3.154, 2.844, 12.93], [9.115, 3.185, 16.429], [-0.121, 5.099, 18.382], [6.423, 1.5, 15.058], [7.172, 0.038, 16.209], [7.458, 8.332, 14.708], [3.306, 3.551, 14.75], [8.715, 10.003, 18.602], [7.575, 1.621, 18.701], [10.023, 1.378, 13.023], [6.991, 8.29, 19.089], [10.445, 3.918, 12.212], [4.572, 0.688, 15.444], [5.84, 3.465, 10.911], [6.446, 6.576, 14.097], [2.037, 1.26, 13.744], [8.149, 0.646, 12.422], [4.321, 5.12, 11.294]]}, "run_times": ["melt and quench of 2 cells with the learned potential PET-MAD, 64 runs (168 atoms): 2,073 to 5,626 s each on 4 vCPUs (AMD EPYC, Intel Xeon).", "r²SCAN relaxation, 128 runs (168 atoms): 518 to 2,267 s each on 16 vCPUs (AMD EPYC, Intel Xeon).", "HSE06 single point, 4 runs (168 atoms): 678 to 897 s each on 16 vCPUs (AMD EPYC)."]}